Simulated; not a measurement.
{"formula": "WMoO6", "space_group": "Amm2", "property": "doping limits", "method": {"name": "r²SCAN supercells of the charged native defects, at one k-point, corrected for their size, and set against HSE06's band edges", "program": "VASP 6.6.1, with our DFT code for the band edges and the permittivity, and pydefect 0.10.1 for the correction", "known_error": "Where two crystals' limits differed by 0.75 eV or more, the one with the lower value had reached the higher measured carrier density in 26 of 26 p-type pairs, mostly against three oxides, and 36 of 47 n-type ones, and in wide gaps the limits can be too hopeful by 0.7 eV or more."}, "notes": ["The limits are from vacancies of W, Mo and O; interstitial W, Mo and O; the antisites O on W, O on Mo, W on O and Mo on O. Net charges are in brackets, with any spin. With its electrons paired, each is taken at its usual charges, or, if it has none, at growing charges of both signs, up to one that is too great for it, and beyond 4 only as far as its ions' full charges lead. Unpaired electrons are tried where one of those states has a level for them. A listed state needn't be the defect's stable one anywhere in the gap, and at a high charge may include carriers that the host traps beside it. The supercell has 64 atoms, and its images lie 10.7 Å apart. There, at one mean-value k-point, away from Γ, VASP relaxed 80 defect structures with PBEsol, and then, with r²SCAN, each defect's best at each charge that it held. A relaxation stops, often at its first step in the second functional, once it is predicted to gain under 4 meV more in the first or 8 meV in the second, and that gain is counted. One that runs out of steps may have up to 50 meV left. The size correction (after Kumagai and Oba) uses a static permittivity of 9 to 176 by axis.", "A limit is the Fermi level at which the first of these native defects costs nothing, and says nothing of whether a dopant dissolves or is shallow.", "The remaining notes are on the crystal's structure and ground state.", "The gap in r²SCAN is typically 20 to 30% too narrow, by our tests."], "caution": "Some of these results are doubtful; see the notes after them.", "values": {"host_band_gap_eV": 2.73, "p_type_limit_above_valence_band_eV": null, "n_type_limit_below_conduction_band_eV": null, "growth_for_these_limits": "the best for each doping", "are_only_lower_bounds": true}, "structure": {"cell": {"a": 7.364, "b": 5.512, "c": 5.559}, "sites": [["W", "2a", 0, 0, 0], ["Mo", "2b", 0.5, 0, 0.1482], ["O", "4c", 0.2509, 0, 0.0693], ["O", "4d", 0, 0.2455, 0.7965], ["O", "4e", 0.5, 0.2443, 0.3425]], "relaxed_in": "r²SCAN", "starting_structure": "a calculated one from the Materials Project"}, "ground_state": {"method": "r²SCAN", "program": "our DFT code", "energy_above_hull_meV_per_atom": 7, "magnetic_order": "none"}, "notes_on_the_results": {"notes": ["Aligned by the mean electrostatic potential, HSE06's valence-band top lies 0.66 eV below r²SCAN's, and its conduction-band bottom 0.28 eV above r²SCAN's, whose gap is 1.79 eV with the supercell's settings. These values leave out spin–orbit coupling, which narrows the ground state's gap by 0.07 eV. HSE06 can make a gap this wide too narrow, and both limits too hopeful. In our tests the limits were up to 0.7 eV too hopeful in main-group oxides and nitrides, and the gaps fell shortest in salts, while those of titanates and a tantalate were about right. The chemical potentials are bounded by the crystal's competing phases, calculated in our DFT code with r²SCAN at 0 K, and by O₂ at 1000 K and 1 bar, with free energies from CODATA and the NIST-JANAF tables. Any lower form of its own formula is ignored. These energies put the crystal 7 meV per atom above its competing phases of other formulas, which is within the functional's error, so it is taken as level with them, which narrows the chemical potentials' range or fixes them.", "p-type limit: not settled, since the atoms didn't settle around W on O (6+) and Mo on O (5+) and the whole cell rearranged around interstitial Mo (6+), W on O (8+), Mo on O (8+) and Mo on O (9+), which might pin first. The structures that did settle put it at 1.58 eV or more, counted from the valence-band top into the gap. With the Fermi level at that value, the O vacancy (2+) costs nothing. This is with chemical potentials, counted from the elements at 0 K, of −5.95 eV for W, −4.98 eV for Mo and −1.10 eV for O, in equilibrium with O₂ gas at 1000 K and 1 bar, solid MoO₃ from the Materials Project and solid WO₃ from the Materials Project.", "In that growth, with the Fermi level at the valence-band top, the formation energies, in the order in which the donors would pin it, are −3.16 eV for the O vacancy (2+), −9.12 eV for interstitial W (6+), −10.18 eV for Mo on O (7+, spin 1/2), −8.30 eV for Mo on O (6+), −2.24 eV for W on O (4+), −1.92 eV for Mo on O (4+), 8.46 eV for O on W (+, spin 1/2) and 8.47 eV for O on Mo (+, spin 1/2). Around the O vacancy (2+), its nearest Mo (at first 1.73 Å away) moves about 0.55 Å outwards.", "n-type limit: not settled, since a calculation gave no energy for O on Mo (7−) and the whole cell rearranged around the Mo vacancy (5−) and O on W (8−), which might pin first. The structures that did settle put it at −0.60 eV or more, counted from the conduction-band bottom into the gap. Only with the Fermi level at that value would the W vacancy (6−) cost nothing. This is with chemical potentials, counted from the elements at 0 K, of −5.59 eV for W, −4.62 eV for Mo and −1.22 eV for O, in equilibrium with solid MoO₃ from the Materials Project, solid WO₃ from the Materials Project and solid Mo₉O₂₆ from the Materials Project.", "In that growth, with the Fermi level at the conduction-band bottom, the formation energies, in the order in which the acceptors would pin it, are 3.62 eV for the W vacancy (6−), 1.26 eV for interstitial O (2−), 3.77 eV for the Mo vacancy (6−), 6.21 eV for O on Mo (8−), 5.02 eV for O on W (6−), 5.29 eV for O on Mo (6−), 5.07 eV for the W vacancy (5−, spin 1/2), 5.18 eV for O on W (5−, spin 1/2), 5.44 eV for O on Mo (5−, spin 1/2), 5.89 eV for O on W (4−), 5.98 eV for O on Mo (4−), 6.00 eV for O on W (3−, spin 1/2), 6.14 eV for O on Mo (3−, spin 1/2), 7.17 eV for O on Mo (2−), 7.48 eV for O on W (2−) and 3.82 eV for interstitial O (−, spin 1/2). Where a defect costs more at a greater charge, by these energies it never takes that charge with the Fermi level in the gap. Around the W vacancy (6−), its 4 nearest O (at first 1.76 to 1.89 Å away) move by up to 0.3 Å outwards.", "O on W (2+) and O on Mo (2+) are left out, since each doesn't hold that charge here, and takes electrons from the valence band or from distant atoms. W on O (2+), W on O (5+), Mo on O (2+), the Mo vacancy (7−), O on W (8−), O on W (7−), O on Mo (7−), W on O (2−), W on O (−), Mo on O (2−) and Mo on O (−) are left out, since each doesn't hold that charge here, and gives electrons to the conduction band or to distant atoms. Whether a defect holds a charge was tested only in PBEsol or r²SCAN, so a state that is left out might be held with the Fermi level between r²SCAN's band edge and HSE06's. W on Mo and Mo on W weren't calculated, being neutral at the ions' usual charges. But such an added ion may take another charge, so a limit may be too hopeful. A hole or an electron in a wide orbital that is made of a band's own states is taken to move with that band's edge from r²SCAN to HSE06. The formation energies above include that change, which is 0.66 eV for interstitial O (−, spin 1/2) and 0.55 eV for O on Mo (8−).", "Another form of this crystal is 4 meV per atom lower, so this one may be unstable to a distortion that this supercell can't hold."]}, "run_times": {"this_property": ["Our DFT code, r²SCAN single point (8 atoms, 72 k-points): 5 s on 4 vCPUs (AMD EPYC).", "Our DFT code, HSE06 single point with band energies (8 atoms, 72 k-points, bands at 2 k-points): 24 s on 16 vCPUs (AMD EPYC).", "Our DFT code, r²SCAN single point with band energies (8 atoms, 200 k-points, bands at 4 k-points): 11 s on 4 vCPUs (AMD EPYC).", "Our DFT code, r²SCAN DFPT Γ-point phonons, permittivity and Born charges with their ground state (8 atoms, 128 k-points, further k-points of its own for the field's response): 18 s on 16 vCPUs (AMD EPYC).", "Our DFT code, r²SCAN DFPT Γ-point phonons with their ground state (8 atoms, 512 k-points): 22 s on 16 vCPUs (AMD EPYC).", "pydefect, finite-size charge corrections, 109 runs: 2 to 5 s each on 4 vCPUs, summing to 6.2 min.", "Its runs, timed or not, include those on the perfect crystal, and any on an element, but not those behind its hull of competing phases."]}}